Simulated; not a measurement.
{"formula": "AuSb", "space_group": "Cm", "property": "orbital make-up of the electronic states", "method": {"name": "r²SCAN, with Löwdin's projections of the states", "program": "our DFT code", "known_error": "In our tests on 61 crystals, our DFT code and VASP agreed within 0.05 eV on a centre and 1 point on a share nine times in ten, but another choice of orbitals often changes a share by 10 to 60% of itself, and typically moves a centre by 0.1 eV, or by 0.3 for an early metal's d and 0.7 for a metal's p."}, "notes": ["Our DFT code projects the states on free atoms' orbitals, made orthogonal by Löwdin's method, and our own script averages over energy, so counts and shares are approximate.", "A shell's centre is the mean energy of the middle 80% of its filled states, over all its element's atoms, and its marks are the means around their 10% and 90% points. Its count includes its share of the bonds, so a formally empty shell has one too.", "Energies are from the Fermi level, and states are counted down to −12 eV, or −17 for Sb 5s and Sb 5p. A shell may have gaps between its marks, so its centre is a mean and needn't be a level. Weight in a distant band can pull a mark far out, and the centre too.", "Densities of states are of both spins, and are converged to about 5%, except beside narrow peaks and in dips. Those at the Fermi level are averaged over about 0.1 eV, so beside a steep edge they take in its tail.", "The rest of the states lies in shells that aren't named, such as most elements' outer s, or in no orbital, as between the atoms. Most metals' empty p shells aren't projected on, so their neighbours' counts and shares take in part of that weight.", "These states are calculated without spin–orbit coupling, which would split Au 5d and Sb 5p."], "caution": "The crystal's structure or ground state is in some doubt; see the notes after the results.", "values": {"filled_shells": {"Au 5d": {"electrons_per_atom": 9.6, "centre_eV": -4.7, "lower_mark_eV": -5.9, "upper_mark_eV": -3.2}, "Sb 5s": {"electrons_per_atom": 1.8, "centre_eV": -9.29, "lower_mark_eV": -11.6, "upper_mark_eV": -3.0}, "Sb 5p": {"electrons_per_atom": 3.3, "centre_eV": -3.46, "lower_mark_eV": -7.0, "upper_mark_eV": -0.7}}, "states_at_the_fermi_level_per_eV_per_atom": 0.34, "mean_states_per_eV_per_atom_in_ranges_from_the_fermi_level": {"−1.5 to 0 eV": 0.44, "−0.3 to 0 eV": 0.34, "0 to 0.3 eV": 0.36, "0 to 1.5 eV": 0.44}, "shares_at_the_fermi_level_percent": {"Sb 5p": 64, "Au 5d": 12, "Sb 5s": 5, "the rest": 19}, "states_at_the_fermi_level_per_eV_per_atom_of_its_element": {"Au 5d": 0.085, "Sb 5s": 0.033, "Sb 5p": 0.43}}, "structure": {"cell": {"a": 12.206, "b": 4.01, "c": 6.98, "beta": 124.41}, "sites": [["Au", "2a", 0, 0, 0], ["Au", "2a", 0.1712, 0, 0.5002], ["Au", "2a", 0.5016, 0, 0.4867], ["Sb", "2a", 0.3512, 0, 0.0105], ["Sb", "2a", 0.6419, 0, 0.9673], ["Sb", "2a", 0.8279, 0, 0.4884]], "relaxed_in": "r²SCAN", "starting_structure": "a calculated one from the Alexandria database"}, "ground_state": {"method": "r²SCAN", "program": "our DFT code", "energy_above_hull_meV_per_atom": 39, "magnetic_order": "none"}, "notes_on_the_results": {"notes": ["Within 1.5 eV of the Fermi level the density of states, per eV and atom and averaged over about 0.1 eV, is highest (0.52) at −1.00 eV. Within 1.5 eV of the Fermi level it is lowest (0.34) at −0.10 eV.", "The remaining notes are on the crystal's structure and ground state.", "Another structure of this formula, one from Alexandria in space group Fm-3m, lies 12 meV per atom below the crystal."]}, "run_times": {"this_property": ["Our DFT code, r²SCAN single point with density of states (6 atoms, 10×10×10 k-mesh, 19×19×19 k-mesh for the density of states): 4.6 min on 16 vCPUs (Intel Xeon)."]}}